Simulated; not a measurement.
{"formula": "RbPuH2Br8", "space_group": "P-1", "property": "electric field gradients and quadrupole couplings", "method": {"name": "r²SCAN+rVV10", "program": "dft", "known_error": "In our tests on 74 crystals, none a known magnet or with a U, 83 quadrupole couplings lay typically 10% from the measured ones, but small ones can be far off, and in four salts with nearly degenerate d orbitals Fe's Mössbauer splittings were mostly 1.6 to 3 times too large."}, "notes": ["The gradients are for atoms at rest. Vzz is the tensor's principal value of largest size. A coupling is the size of eQVzz/h, for the isotope's tabulated quadrupole moment Q (Stone, IAEA, INDC(NDS)-0833, 2021). A site's number counts its element's sites in the structure's order.", "Spin–orbit coupling is left out, which can move the gradients at and beside Pu. In our tests it moved some heavy elements' by next to nothing, and Bi's in Bi₂Se₃ by over half.", "The gradients are those of the magnetic state, whose order, uneven filling of the orbitals or slight distortion can give a site a gradient or an asymmetry that the structure's symmetry forbids. Where it makes a site's atoms differ, the largest is given. An NQR line leaves out the hyperfine field of that order, which would split it.", "Our tests had no ²H.", "The remaining notes are on the crystal's structure and ground state.", "A partly filled 5f shell has several states in r²SCAN, and a calculation can end in one that is up to 0.1 eV per atom above the lowest, with another gap and another ranking of the magnetic orders.", "r²SCAN puts the filled 5f levels of plutonium too high and the empty ones too low, so the real gap may be much wider than r²SCAN's, as it was by 1.5 to 2 eV in our tests of three dioxides.", "r²SCAN+rVV10 can choose the wrong magnetic order, or give one to a crystal that really has none."], "caution": "Some of these results are doubtful; see the notes after them.", "structure": {"cell": {"a": 6.643, "b": 8.14, "c": 6.852, "alpha": 85.95, "beta": 98.77, "gamma": 101.56}, "sites": [["Rb", "1a", 0, 0, 0], ["Pu", "1e", 0.5, 0.5, 0], ["H", "2i", 0.3768, 0.8124, 0.6033], ["Br", "2i", 0.2, 0.8956, 0.5572], ["Br", "2i", 0.1275, 0.4331, 0.7857], ["Br", "2i", 0.4245, 0.7854, 0.1184], ["Br", "2i", 0.3453, 0.324, 0.3114]], "relaxed_in": "r²SCAN+rVV10", "starting_structure": "a calculated one from the Alexandria database"}, "values": {"sites": {"Rb": {"Vzz_1e21_V_per_m2": -1.11, "asymmetry": 0.29, "isotope": "87Rb", "quadrupole_coupling_size_MHz": 3.57, "highest_NQR_line_MHz": 1.81}, "Pu": {"Vzz_1e21_V_per_m2": null}, "H": {"Vzz_1e21_V_per_m2": 1.6, "asymmetry": 0.02, "isotope": "2H", "quadrupole_coupling_size_MHz": 0.111, "highest_NQR_line_MHz": 0.083}, "Br1": {"Vzz_1e21_V_per_m2": 60.5, "asymmetry": 0.1, "Vzz_axis": "towards a neighbouring H", "isotope": "79Br", "quadrupole_coupling_size_MHz": 451, "highest_NQR_line_MHz": 226}, "Br2": {"Vzz_1e21_V_per_m2": 19.1, "asymmetry": 0.18, "Vzz_axis": "towards a neighbouring Pu", "isotope": "79Br", "quadrupole_coupling_size_MHz": 143, "highest_NQR_line_MHz": 71.7}, "Br3": {"Vzz_1e21_V_per_m2": 18.2, "asymmetry": 0.12, "Vzz_axis": "towards a neighbouring Pu", "isotope": "79Br", "quadrupole_coupling_size_MHz": 136, "highest_NQR_line_MHz": 68.3}, "Br4": {"Vzz_1e21_V_per_m2": 15.7, "asymmetry": 0.44, "Vzz_axis": "at 82° to the line to its nearest atom, an H", "isotope": "79Br", "quadrupole_coupling_size_MHz": 117, "highest_NQR_line_MHz": 60.4}}}, "ground_state": {"method": "r²SCAN+rVV10", "program": "dft", "energy_above_hull_meV_per_atom": 44, "magnetic_order": "antiferromagnetic"}, "notes_on_the_results": {"notes": ["In 10²¹ V/m², Vzz comes out as +3.75 (asymmetry 0.92) at Pu. That isn't given as a value, since the f shell may be partly filled, and this calculation can't be relied on for which of its orbitals are filled.", "By Löwdin's projections, Br1's p orbital along the axis of Vzz holds 1.35 electrons, and the two across it 1.97 each on average; Br2's p orbital along the axis of Vzz holds 1.61 electrons, and the two across it 1.79 each on average; Br3's p orbital along the axis of Vzz holds 1.64 electrons, and the two across it 1.81 each on average. These counts move charge from anions to cations, so they compare only between sites with like neighbours, and to about 0.03 electron. In our tests such counts followed large changes of a gradient, but not always those of about 10%.", "Where the asymmetry is near 1, Vzz's sign and axis say little.", "The remaining notes are on the crystal's structure and ground state.", "The crystal's relaxation moved far from the starting structure.", "The crystal's strongest bonds, judged by their lengths, formed layers before its relaxation, and now form a three-dimensional network.", "The ground state's moments on plutonium are the spins alone, without the orbital moments that spin–orbit coupling brings. The real moments on plutonium, and their order, may be quite different, or they may vanish."]}, "run_times": {"this_property": ["r²SCAN+rVV10 single point with electric field gradients (24 atoms, 60 k-points, spin-polarised): 7.2 min on 16 vCPUs (Intel Xeon).", "r²SCAN+rVV10 single point (24 atoms, 60 k-points, spin-polarised): 6.4 min on 16 vCPUs (Intel Xeon).", "Together these used 3.6 vCPU-hours."]}}